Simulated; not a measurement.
{"formula": "CaF2", "space_group": "Fm-3m", "property": "band gap under pressure", "method": {"name": "r²SCAN, from cells of slightly less and more volume with the shape and atoms relaxed, at 0 K", "program": "dft", "known_error": "In our tests of r²SCAN on nine mostly stiff crystals without moments, the gap's dE/d ln V was on average 1.0 eV from the measured one and its dE/dP 7 meV per GPa, though a soft crystal's error per GPa can be many times that."}, "notes": ["The remaining notes are on the crystal's structure and ground state.", "The gap of a halide in r²SCAN is typically 25 to 35% too narrow, by our tests."], "caution": "The crystal's structure or ground state is in some doubt; see the notes after the results.", "structure": {"cell": {"a": 5.439}, "sites": [["Ca", "4a", 0, 0, 0], ["F", "8c", 0.25, 0.25, 0.25]], "relaxed_in": "r²SCAN", "starting_structure": "a calculated one from the Open Quantum Materials Database"}, "values": {"gap_slope_with_pressure_meV_per_GPa": 67.0, "gap_slope_with_log_volume_eV": -6.01, "least_direct_gap_slope_with_log_volume_eV": -6.18, "hydrostatic_bulk_modulus_GPa": 89.6}, "measured": ["The measured bulk modulus is 84.5 GPa, at 298 K, by ultrasonic pulse superposition, on a single crystal (Jones, thesis, 1976).", "Crystals usually soften as they warm, so a modulus that is measured at room temperature tends to lie below the true one at 0 K.", "Measured: bulk modulus 84.5 GPa (fluorite, 298 K, adiabatic, from single-crystal elastic constants, pulse ultrasonic).", "Measured: bulk modulus 82 GPa.", "Measured: bulk modulus 82 GPa (fluorite, Brillouin scattering)."], "ground_state": {"method": "r²SCAN", "program": "dft", "energy_above_hull_meV_per_atom": 0, "band_gap_eV": 8.03, "magnetic_order": "none"}, "notes_on_the_results": {"notes": ["With 2% less and more volume (steps of 0.02 in ln V), and the shape and atoms relaxed, the pressure changes by +1.87 and −1.71 GPa, which is a bulk modulus of 89.6 GPa.", "The r²SCAN gap changes by +121 meV when squeezed and by −119 meV when stretched, so dE/d ln V is −6.01 eV and dE/dP is 67.0 meV per GPa.", "The least direct gap changes by +124 meV when squeezed and by −123 meV when stretched, so its dE/d ln V is −6.18 eV and its dE/dP is 69.0 meV per GPa.", "The remaining notes are on the crystal's structure and ground state.", "The crystal's relaxation began in space group Immm with 3 atoms in the primitive cell, and ended within 0.03 Å of the higher symmetry of space group Fm-3m.", "Only estimates put some other structures of this formula higher, so one may still be lower. They rest partly on a stored DFT result in the DFT code's r²SCAN+rVV10, shifted by a fit to the scale of the DFT code's r²SCAN, and partly on a structure that a learned potential relaxed, and DFT didn't."]}, "run_times": {"this_property": ["r²SCAN relaxation in a fixed cell, 6 runs (3 atoms, 10×10×10 k-mesh): from 5 s (1 step) to 9 s (3 steps) on 4 vCPUs (AMD EPYC), summing to 45 s.", "r²SCAN single point with band energies, 3 runs (3 atoms, 6×6×6 k-mesh): from 4 s (bands at 32 k-points) to 5 s (bands at 98 k-points) on 4 vCPUs (AMD EPYC), summing to 14 s.", "Together these used 3.9 vCPU-minutes."]}}